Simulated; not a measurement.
{"formula": "PbSe0.889S0.111", "space_group": "Fm-3m", "property": "random alloy", "of": {"alloy": "PbSe1-xSx", "x": 0.111}, "method": {"name": "r²SCAN+rVV10 on a special quasirandom cell of 90 atoms, at 0 K and without the entropy of mixing; the gap is HSE06's without spin–orbit coupling, self-consistent on one k-point, plus what a dense mesh adds in the end members, and with degenerate band edges averaged", "program": "The DFT code, and icet 4.0 for the arrangement", "known_error": "In our tests on 56 compounds of Tl, Pb or Bi, HSE06 without spin–orbit coupling missed the measured gap by 0.5 eV on average, and was usually too wide; in 15 alloys, mostly of tetrahedral semiconductors, its bowing was 0.2 eV off on average."}, "notes": ["The distances are means over each shared site's 6 nearest atoms.", "The formation energy is relative to fcc Pb, trigonal Se and orthorhombic S₈.", "Our list of phases has no other structure of this formula, so none was compared."], "structure": {"cell": {"a": 6.119}, "sites": [["Pb", "4a", 0, 0, 0], [{"Se": 0.889, "S": 0.111}, "4b", 0.5, 0.5, 0.5]], "relaxed_in": "r²SCAN+rVV10", "starting_structure": "one between the relaxed PbSe and PbS, both begun in the structure of PbSe, which is a measured one from the Crystallography Open Database"}, "values": {"band_gap_eV": 0.73, "band_gap_with_spin_orbit_eV": null, "gap_type": "direct", "valence_top_at": "L", "conduction_bottom_at": "L", "bowing_at_this_x_eV": 0.0, "end_members_gaps_in_this_structure_eV": {"PbSe": 0.72, "PbS": 0.8}, "mixing_energy_meV_per_atom": 2.2, "interaction_parameter_eV_per_shared_site": 0.045, "formation_energy_eV_per_atom": -0.667, "density_g_per_cm3": 8.15, "volume_Å3_per_atom": 28.64, "volume_above_vegards_law_percent": 0.0, "mean_nearest_neighbour_distances_Å": {"Pb–Se": 3.07, "Pb–S": 3.01}}, "ground_state": {"method": "r²SCAN+rVV10", "program": "dft", "energy_above_hull_meV_per_atom": 2}, "notes_on_the_results": {"notes": ["The gap with spin–orbit coupling has no value, since the coupling may have inverted r²SCAN+rVV10's bands, whose gap is 0.57 eV without it. Taken as it stands, the coupling's change of −0.53 eV would give 0.20 eV.", "The structure is the supercell's average, in PbSe's symmetry, and the atoms lie up to 0.09 Å from its sites. A learned potential took the relaxation's first steps, and DFT finished it."]}, "run_times": {"this_property": ["r²SCAN+rVV10 single point, 6 runs (2 atoms): from 2 s (6×6×6 k-mesh) to 7 s (360 k-points) on 4 vCPUs, summing to 27 s.", "r²SCAN+rVV10 relaxation, 3 runs (2 atoms): from 7 s (7×7×7 k-mesh, 4 steps) to 11 s (7×7×7 k-mesh, 5 steps) on 4 vCPUs (Intel Xeon), summing to 26 s.", "r²SCAN+rVV10 relaxation (90 atoms, 2×2×2 k-mesh, 4 steps): 9.5 min on 16 vCPUs (AMD EPYC).", "r²SCAN+rVV10 single point with band energies, 6 runs (2 atoms): from 2 s (7×7×7 k-mesh, bands at 3 k-points) to 4 s (45 k-points, bands at 1 k-point) on 4 vCPUs, summing to 16 s.", "r²SCAN+rVV10 single point with band energies (90 atoms, 1 k-point, bands at 4 k-points): 11 min on 16 vCPUs (Intel Xeon).", "r²SCAN+rVV10+SOC single point with band energies, 3 runs (2 atoms): from 7 s (6×6×6 k-mesh, bands at 6 k-points) to 10 s (45 k-points, bands at 1 k-point) on 4 vCPUs, summing to 25 s.", "r²SCAN+rVV10+SOC single point with band energies (90 atoms, 1 k-point, bands at 1 k-point): 13 min on 32 vCPUs (AMD EPYC).", "The learned potential PET-MAD, first guess at the structure, which DFT may not use (2 atoms): 10 s on 4 vCPUs (AMD EPYC).", "The learned potential PET-MAD, relaxations of the shaken end members, with the choice of their supercell (90 atoms): 30 s on 4 vCPUs (Intel Xeon).", "HSE06 single point with band energies, 4 runs (2 atoms, bands at 1 k-point): from 5 s (6×6×6 k-mesh) to 23 s (45 k-points) on 16 vCPUs, summing to 42 s.", "icet and the learned potential PET-MAD, search for a special quasirandom structure, and its relaxation to start DFT from (90 atoms): 30 s on 4 vCPUs (AMD EPYC).", "HSE06 single point with unfolded bands (90 atoms, 1 k-point, bands at 1 k-point): 24 min on 32 vCPUs (Intel Xeon).", "Together these used 25 vCPU-hours.", "Of these, the runs added for a random alloy's supercell used 25 vCPU-hours.", "Its runs, timed or not, include those on its pure end members."]}}